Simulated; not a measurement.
{"material": "Si₀.₅₃₁₂₅Ge₀.₄₆₈₇₅/Si on Si(110)", "family": "junctions of silicon, germanium and tin", "design": {"substrate": "Si", "face": "110", "first": "Si0.53125Ge0.46875", "second": "Si"}, "junction": "Si₀.₅₃₁₂₅Ge₀.₄₆₈₇₅/Si on Si(110)", "substrate": "Si", "face": "110", "method": "VASP. Each layer is strained to the substrate's lattice and relaxed in r²SCAN+rVV10. Its band edges are HSE06's, plus the shift that spin–orbit coupling gives the valence edge in r²SCAN. A superlattice of the two, relaxed in r²SCAN, lines them up. An alloy's conduction edge is the centre of its lowest unfolded valley. Its valence edge comes from the centre of its cell's three top levels, split again by the standard three-band formula, with its parents' calculated splitting under this strain and the cell's own strength of spin–orbit coupling.", "check_against_measurements": {"summary": "Against 19 measured junctions on (001), the barrier for holes missed by 0.10 eV on average, which passed narrowly. Most were measured by only one laboratory each, 17 have pure silicon as one side, and only three differ in tin, by up to 10%. The four barriers for electrons all join silicon to alloys with at most 35% germanium, so those in germanium-rich or tin alloys are unchecked, as are junctions of germanium with its tin alloys, the (110) face and the gaps.", "properties": {"barrier for holes": {"bar": "met", "least_change_taken_as_resolved": "0.2 eV"}, "barrier for electrons": {"bar": "missed, with only four measured junctions against the six needed, though those were 0.05 eV off on average", "least_change_taken_as_resolved": "0.2 eV"}}}, "limits": "The atoms are at rest and the interfaces abrupt. Each layer is taken as coherent and uniform, whether or not it could be grown so. This method's gaps are mostly too small, by up to about 0.3 eV in cubic III–V compounds, 0.5 in cubic II–VI ones and 0.9 in ZnO, so it can close a narrow gap that is really open. Against the centre of the top levels in cells of 256 atoms, in r²SCAN without spin–orbit coupling, an alloy's valence edge was mostly within 0.04 eV, but up to 0.12 too low in alloys of very unlike anions, whose highest, partly localised level lay up to 0.18 above it. The small cell also mixes the valleys, so the conduction edge can lie 0.3 eV above the cell's lowest level, and is then uncertain by about 0.1.", "definition": "A barrier is the step in energy that a carrier meets in passing from the first layer into the second, as the mean of the superlattice's two interfaces. For electrons it is the second layer's conduction edge less the first's, and for holes the first layer's valence edge less the second's.", "barriers_eV": {"HSE06": {"electrons": -0.106, "holes": 0.483}, "HSE06 with spin–orbit coupling": {"electrons": -0.106, "holes": 0.508}}, "alignment_as_calculated": "of type II, with electrons in the second layer and holes in the first, whose edges lie 0.61 eV apart, though its smaller barrier is near enough to zero for the method's error to change the type", "first_layer": {"material": "Si0.53125Ge0.46875", "cell": "one special quasirandom structure of 32 atoms", "unstrained_a_by_Vegards_law_A": 5.534, "mean_strain_in_plane_percent": -1.84, "strain_along_growth_axis_percent": 0.66, "mean_tensile_stress_in_plane_GPa": -3.6, "mean_bond_lengths_A": {"Ge–Ge": 2.414, "Si–Ge": 2.374, "Si–Si": 2.337}, "band_gap_eV": {"HSE06": 0.761, "HSE06 with spin–orbit coupling": 0.72}, "HSE06_valleys_above_conduction_edge_eV": {"Δ": [0.2, 0.2, 0.0], "X": [0.32, 0.33, 0.02], "L": [0.92, 0.93, 0.62, 0.62], "Γ": [1.86]}, "splitting_of_top_two_valence_bands_from_its_parents_under_this_strain_eV": 0.094, "small_cells_own_highest_level_above_the_valence_edge_eV": -0.002, "structure_before_relaxing": {"cell_A": [[7.682, 0.0, 0.0], [0.0, 10.864, 0.0], [0.0, 0.0, 7.914]], "symbols": ["Ge", "Si", "Si", "Ge", "Si", "Ge", "Si", "Si", "Ge", "Si", "Ge", "Si", "Si", "Ge", "Ge", "Ge", "Ge", "Si", "Si", "Si", "Si", "Ge", "Si", "Ge", "Si", "Si", "Ge", "Ge", "Si", "Ge", "Ge", "Si"], "positions_A": [[0.0, 0.0, 0.989], [0.0, 1.358, 2.968], [1.92, 2.716, 2.968], [1.92, 4.074, 0.989], [0.0, 0.0, 4.946], [0.0, 1.358, 6.925], [1.92, 2.716, 6.925], [1.92, 4.074, 4.946], [0.0, 5.432, 0.989], [0.0, 6.79, 2.968], [1.92, 8.148, 2.968], [1.92, 9.506, 0.989], [0.0, 5.432, 4.946], [0.0, 6.79, 6.925], [1.92, 8.148, 6.925], [1.92, 9.506, 4.946], [3.841, 0.0, 0.989], [3.841, 1.358, 2.968], [5.762, 2.716, 2.968], [5.762, 4.074, 0.989], [3.841, 0.0, 4.946], [3.841, 1.358, 6.925], [5.762, 2.716, 6.925], [5.762, 4.074, 4.946], [3.841, 5.432, 0.989], [3.841, 6.79, 2.968], [5.762, 8.148, 2.968], [5.762, 9.506, 0.989], [3.841, 5.432, 4.946], [3.841, 6.79, 6.925], [5.762, 8.148, 6.925], [5.762, 9.506, 4.946]]}, "structure_after_relaxing": {"cell_A": [[7.682, 0.0, 0.0], [0.0, 10.864, 0.0], [0.0, 0.0, 7.878]], "symbols": ["Ge", "Si", "Si", "Ge", "Si", "Ge", "Si", "Si", "Ge", "Si", "Ge", "Si", "Si", "Ge", "Ge", "Ge", "Ge", "Si", "Si", "Si", "Si", "Ge", "Si", "Ge", "Si", "Si", "Ge", "Ge", "Si", "Ge", "Ge", "Si"], "positions_A": [[0.028, 0.034, 1.015], [-0.001, 1.381, 2.979], [1.923, 2.706, 2.992], [1.945, 4.031, 0.998], [-0.026, 0.033, 4.895], [-0.001, 1.382, 6.867], [1.924, 2.755, 6.857], [1.922, 4.063, 4.911], [-0.029, 5.419, 1.013], [0.001, 6.754, 2.982], [1.925, 8.124, 2.935], [1.921, 9.499, 1.0], [0.027, 5.417, 4.896], [0.001, 6.755, 6.863], [1.926, 8.181, 6.912], [1.924, 9.543, 4.907], [3.813, 0.033, 1.015], [3.841, 1.377, 2.982], [5.758, 2.707, 2.939], [5.737, 4.032, 0.999], [3.867, 0.033, 4.894], [3.841, 1.375, 6.863], [5.757, 2.755, 6.91], [5.761, 4.064, 4.911], [3.868, 5.416, 1.013], [3.841, 6.733, 2.958], [5.758, 8.123, 2.996], [5.762, 9.494, 0.999], [3.815, 5.418, 4.897], [3.841, 6.732, 6.89], [5.756, 8.18, 6.851], [5.758, 9.545, 4.906]]}}, "second_layer": {"material": "Si", "cell": "four atoms", "unstrained_a_by_Vegards_law_A": 5.432, "mean_strain_in_plane_percent": 0.0, "strain_along_growth_axis_percent": -0.0, "mean_tensile_stress_in_plane_GPa": 0.0, "mean_bond_lengths_A": {"Si–Si": 2.352}, "band_gap_eV": {"HSE06": 1.138, "HSE06 with spin–orbit coupling": 1.123}, "HSE06_valleys_above_conduction_edge_eV": {"Δ": [-0.0, -0.0, 0.0], "X": [0.15, 0.15, 0.15], "L": [1.1, 1.1, 1.1, 1.1], "Γ": [2.18]}, "r2SCAN_splitting_of_top_two_valence_bands_eV": 0.0, "structure_before_relaxing": {"cell_A": [[3.841, 0.0, 0.0], [0.0, 5.432, 0.0], [0.0, 0.0, 3.841]], "symbols": ["Si", "Si", "Si", "Si"], "positions_A": [[0.0, 0.0, 0.96], [0.0, 1.358, 2.881], [1.92, 2.716, 2.881], [1.92, 4.074, 0.96]]}, "structure_after_relaxing": {"cell_A": [[3.841, 0.0, 0.0], [0.0, 5.432, 0.0], [0.0, 0.0, 3.841]], "symbols": ["Si", "Si", "Si", "Si"], "positions_A": [[0.0, 0.0, 0.96], [0.0, 1.358, 2.881], [1.92, 2.716, 2.881], [1.92, 4.074, 0.96]]}}, "superlattice_before_relaxing": {"cell_A": [[7.682, 0.0, 0.0], [0.0, 10.864, 0.0], [0.0, 0.0, 31.12]], "symbols": ["Ge", "Si", "Si", "Ge", "Si", "Ge", "Si", "Si", "Ge", "Si", "Ge", "Si", "Si", "Ge", "Ge", "Ge", "Ge", "Si", "Si", "Si", "Si", "Ge", "Si", "Ge", "Si", "Si", "Ge", "Ge", "Si", "Ge", "Ge", "Si", "Ge", "Si", "Si", "Ge", "Si", "Ge", "Si", "Si", "Ge", "Si", "Ge", "Si", "Si", "Ge", "Ge", "Ge", "Ge", "Si", "Si", "Si", "Si", "Ge", "Si", "Ge", "Si", "Si", "Ge", "Ge", "Si", "Ge", "Ge", "Si", "Si", "Si", "Si", "Si", "Si", "Si", "Si", "Si", "Si", "Si", "Si", "Si", "Si", "Si", "Si", "Si", "Si", "Si", "Si", "Si", "Si", "Si", "Si", "Si", "Si", "Si", "Si", "Si", "Si", "Si", "Si", "Si", "Si", "Si", "Si", "Si", "Si", "Si", "Si", "Si", "Si", "Si", "Si", "Si", "Si", "Si", "Si", "Si", "Si", "Si", "Si", "Si", "Si", "Si", "Si", "Si", "Si", "Si", "Si", "Si", "Si", "Si", "Si", "Si"], "positions_A": [[0.028, 0.034, 1.015], [7.681, 1.381, 2.979], [1.923, 2.706, 2.992], [1.945, 4.031, 0.998], [7.656, 0.033, 4.895], [7.681, 1.382, 6.867], [1.924, 2.755, 6.857], [1.922, 4.063, 4.911], [7.653, 5.419, 1.013], [0.001, 6.754, 2.982], [1.925, 8.124, 2.935], [1.921, 9.499, 1.0], [0.027, 5.417, 4.896], [0.001, 6.755, 6.863], [1.926, 8.181, 6.912], [1.924, 9.543, 4.907], [3.813, 0.033, 1.015], [3.841, 1.377, 2.982], [5.758, 2.707, 2.939], [5.737, 4.032, 0.999], [3.867, 0.033, 4.894], [3.841, 1.375, 6.863], [5.757, 2.755, 6.91], [5.761, 4.064, 4.911], [3.868, 5.416, 1.013], [3.841, 6.733, 2.958], [5.758, 8.123, 2.996], [5.762, 9.494, 0.999], [3.815, 5.418, 4.897], [3.841, 6.732, 6.89], [5.756, 8.18, 6.851], [5.758, 9.545, 4.906], [0.028, 0.034, 8.893], [7.681, 1.381, 10.857], [1.923, 2.706, 10.87], [1.945, 4.031, 8.876], [7.656, 0.033, 12.773], [7.681, 1.382, 14.745], [1.924, 2.755, 14.735], [1.922, 4.063, 12.788], [7.653, 5.419, 8.891], [0.001, 6.754, 10.86], [1.925, 8.124, 10.813], [1.921, 9.499, 8.878], [0.027, 5.417, 12.774], [0.001, 6.755, 14.741], [1.926, 8.181, 14.79], [1.924, 9.543, 12.785], [3.813, 0.033, 8.892], [3.841, 1.377, 10.86], [5.758, 2.707, 10.817], [5.737, 4.032, 8.876], [3.867, 0.033, 12.772], [3.841, 1.375, 14.741], [5.757, 2.755, 14.788], [5.761, 4.064, 12.789], [3.868, 5.416, 8.891], [3.841, 6.733, 10.836], [5.758, 8.123, 10.873], [5.762, 9.494, 8.877], [3.815, 5.418, 12.774], [3.841, 6.732, 14.768], [5.756, 8.18, 14.728], [5.758, 9.545, 12.784], [0.0, 0.0, 16.716], [0.0, 1.358, 18.636], [1.92, 2.716, 18.636], [1.92, 4.074, 16.716], [0.0, 0.0, 20.557], [0.0, 1.358, 22.477], [1.92, 2.716, 22.477], [1.92, 4.074, 20.557], [0.0, 0.0, 24.398], [0.0, 1.358, 26.318], [1.92, 2.716, 26.318], [1.92, 4.074, 24.398], [0.0, 0.0, 28.239], [0.0, 1.358, 30.159], [1.92, 2.716, 30.159], [1.92, 4.074, 28.239], [0.0, 5.432, 16.716], [0.0, 6.79, 18.636], [1.92, 8.148, 18.636], [1.92, 9.506, 16.716], [0.0, 5.432, 20.557], [0.0, 6.79, 22.477], [1.92, 8.148, 22.477], [1.92, 9.506, 20.557], [0.0, 5.432, 24.398], [0.0, 6.79, 26.318], [1.92, 8.148, 26.318], [1.92, 9.506, 24.398], [0.0, 5.432, 28.239], [0.0, 6.79, 30.159], [1.92, 8.148, 30.159], [1.92, 9.506, 28.239], [3.841, 0.0, 16.716], [3.841, 1.358, 18.636], [5.762, 2.716, 18.636], [5.762, 4.074, 16.716], [3.841, 0.0, 20.557], [3.841, 1.358, 22.477], [5.762, 2.716, 22.477], [5.762, 4.074, 20.557], [3.841, 0.0, 24.398], [3.841, 1.358, 26.318], [5.762, 2.716, 26.318], [5.762, 4.074, 24.398], [3.841, 0.0, 28.239], [3.841, 1.358, 30.159], [5.762, 2.716, 30.159], [5.762, 4.074, 28.239], [3.841, 5.432, 16.716], [3.841, 6.79, 18.636], [5.762, 8.148, 18.636], [5.762, 9.506, 16.716], [3.841, 5.432, 20.557], [3.841, 6.79, 22.477], [5.762, 8.148, 22.477], [5.762, 9.506, 20.557], [3.841, 5.432, 24.398], [3.841, 6.79, 26.318], [5.762, 8.148, 26.318], [5.762, 9.506, 24.398], [3.841, 5.432, 28.239], [3.841, 6.79, 30.159], [5.762, 8.148, 30.159], [5.762, 9.506, 28.239]]}, "superlattice_after_relaxing": {"cell_A": [[7.682, 0.0, 0.0], [0.0, 10.864, 0.0], [0.0, 0.0, 31.12]], "symbols": ["Ge", "Si", "Si", "Ge", "Si", "Ge", "Si", "Si", "Ge", "Si", "Ge", "Si", "Si", "Ge", "Ge", "Ge", "Ge", "Si", "Si", "Si", "Si", "Ge", "Si", "Ge", "Si", "Si", "Ge", "Ge", "Si", "Ge", "Ge", "Si", "Ge", "Si", "Si", "Ge", "Si", "Ge", "Si", "Si", "Ge", "Si", "Ge", "Si", "Si", "Ge", "Ge", "Ge", "Ge", "Si", "Si", "Si", "Si", "Ge", "Si", "Ge", "Si", "Si", "Ge", "Ge", "Si", "Ge", "Ge", "Si", "Si", "Si", "Si", "Si", "Si", "Si", "Si", "Si", "Si", "Si", "Si", "Si", "Si", "Si", "Si", "Si", "Si", "Si", "Si", "Si", "Si", "Si", "Si", "Si", "Si", "Si", "Si", "Si", "Si", "Si", "Si", "Si", "Si", "Si", "Si", "Si", "Si", "Si", "Si", "Si", "Si", "Si", "Si", "Si", "Si", "Si", "Si", "Si", "Si", "Si", "Si", "Si", "Si", "Si", "Si", "Si", "Si", "Si", "Si", "Si", "Si", "Si", "Si", "Si"], "positions_A": [[0.029, 0.03, 0.988], [7.68, 1.374, 2.964], [1.923, 2.705, 2.99], [1.946, 4.038, 1.001], [7.654, 0.035, 4.886], [7.681, 1.381, 6.863], [1.924, 2.755, 6.858], [1.922, 4.059, 4.91], [7.653, 5.439, 0.991], [0.001, 6.754, 2.976], [1.925, 8.128, 2.917], [1.92, 9.476, 0.957], [0.028, 5.416, 4.888], [0.001, 6.754, 6.858], [1.926, 8.183, 6.902], [1.924, 9.546, 4.893], [3.812, 0.029, 0.986], [3.841, 1.369, 2.966], [5.757, 2.707, 2.927], [5.736, 4.038, 0.988], [3.868, 0.035, 4.885], [3.841, 1.374, 6.859], [5.757, 2.756, 6.906], [5.761, 4.06, 4.903], [3.868, 5.436, 0.997], [3.841, 6.734, 2.955], [5.758, 8.127, 2.988], [5.762, 9.474, 0.968], [3.813, 5.417, 4.89], [3.841, 6.731, 6.883], [5.757, 8.182, 6.847], [5.758, 9.547, 4.9], [0.03, 0.034, 8.892], [7.681, 1.384, 10.858], [1.924, 2.708, 10.875], [1.946, 4.032, 8.878], [7.655, 0.038, 12.774], [7.682, 1.36, 14.768], [1.92, 2.761, 14.76], [1.921, 4.059, 12.799], [7.652, 5.421, 8.891], [0.001, 6.754, 10.864], [1.925, 8.124, 10.812], [1.92, 9.496, 8.874], [0.027, 5.421, 12.78], [-0.001, 6.749, 14.759], [1.92, 8.191, 14.794], [1.922, 9.548, 12.784], [3.812, 0.033, 8.894], [3.841, 1.376, 10.865], [5.757, 2.708, 10.812], [5.736, 4.033, 8.872], [3.868, 0.039, 12.783], [3.841, 1.363, 14.773], [5.762, 2.751, 14.786], [5.761, 4.06, 12.786], [3.868, 5.419, 8.886], [3.841, 6.731, 10.831], [5.757, 8.124, 10.884], [5.762, 9.492, 8.88], [3.815, 5.42, 12.769], [3.842, 6.749, 14.751], [5.762, 8.204, 14.764], [5.759, 9.546, 12.797], [0.001, 0.004, 16.743], [0.0, 1.364, 18.652], [1.921, 2.715, 18.638], [1.92, 4.069, 16.713], [0.0, -0.003, 20.564], [0.0, 1.358, 22.481], [1.921, 2.716, 22.475], [1.921, 4.078, 20.555], [-0.0, 0.0, 24.399], [-0.0, 1.355, 26.32], [1.92, 2.713, 26.316], [1.92, 4.072, 24.396], [-0.001, -0.005, 28.24], [-0.0, 1.377, 30.138], [1.924, 2.71, 30.132], [1.921, 4.079, 28.229], [-0.001, 5.414, 16.737], [0.0, 6.79, 18.641], [1.921, 8.144, 18.652], [1.921, 9.528, 16.761], [-0.0, 5.434, 20.561], [0.0, 6.79, 22.482], [1.921, 8.146, 22.487], [1.921, 9.503, 20.569], [0.0, 5.43, 24.399], [0.0, 6.791, 26.316], [1.92, 8.148, 26.32], [1.921, 9.507, 24.403], [0.001, 5.431, 28.233], [0.0, 6.795, 30.142], [1.925, 8.139, 30.156], [1.922, 9.504, 28.24], [3.841, 0.004, 16.744], [3.841, 1.364, 18.653], [5.762, 2.714, 18.647], [5.762, 4.069, 16.726], [3.841, -0.003, 20.564], [3.841, 1.358, 22.48], [5.761, 2.716, 22.481], [5.762, 4.077, 20.562], [3.841, 0.001, 24.398], [3.841, 1.358, 26.317], [5.762, 2.714, 26.324], [5.762, 4.072, 24.403], [3.842, -0.006, 28.231], [3.84, 1.369, 30.13], [5.757, 2.721, 30.16], [5.761, 4.079, 28.242], [3.842, 5.414, 16.732], [3.841, 6.79, 18.638], [5.762, 8.144, 18.644], [5.762, 9.526, 16.748], [3.841, 5.434, 20.561], [3.841, 6.789, 22.484], [5.762, 8.147, 22.481], [5.761, 9.504, 20.562], [3.841, 5.43, 24.404], [3.841, 6.792, 26.324], [5.762, 8.147, 26.312], [5.761, 9.507, 24.396], [3.84, 5.431, 28.243], [3.842, 6.774, 30.175], [5.758, 8.126, 30.127], [5.76, 9.504, 28.228]]}, "run_times": ["r²SCAN+rVV10 relaxation of a strained layer in VASP, 2 runs (4 to 32 atoms): 40 to 1,494 s each on 16 vCPUs (AMD EPYC, Intel Xeon).", "r²SCAN and HSE06 levels of a strained layer in VASP, 2 runs (4 to 32 atoms): 31 to 1,737 s each on 16 vCPUs (AMD EPYC, Intel Xeon).", "r²SCAN levels of a strained layer, without and with spin–orbit coupling, in VASP, 2 runs (4 to 32 atoms): 21 to 842 s each on 16 vCPUs (Intel Xeon).", "r²SCAN relaxation of the superlattice in VASP (128 atoms): 734 s on 60 vCPUs (AMD EPYC)."]}